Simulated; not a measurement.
{"formula": "C5H5O4Cl", "space_group": "P-1", "property": "orbital make-up of the electronic states", "method": {"name": "r²SCAN+rVV10, with Löwdin's projections of the states", "program": "our DFT code", "known_error": "In our tests on 61 crystals, our DFT code and VASP agreed within 0.05 eV on a centre and 1 point on a share nine times in ten, but another choice of orbitals often changes a share by 10 to 60% of itself, and typically moves a centre by 0.1 eV, or by 0.3 for an early metal's d and 0.7 for a metal's p."}, "notes": ["Our DFT code projects the states on free atoms' orbitals, made orthogonal by Löwdin's method, and our own script averages over energy, so counts and shares are approximate.", "A shell's centre is the mean energy of the middle 80% of its filled states, over all its element's atoms, and its marks are the means around their 10% and 90% points. Its count includes its share of the bonds, so a formally empty shell has one too.", "What a shell has below the lowest energy that is counted, as in the 2s bands of N, O and F, is left out, so its count can be short.", "Energies are from the valence-band top, and states are counted down to −12 eV. A shell may have gaps between its marks, so its centre is a mean and needn't be a level. Weight in a distant band can pull a mark far out, and the centre too.", "The shares of the highest filled and the lowest empty state are means over any states that are degenerate with them. Those within 0.3 eV can differ, since a flatter band nearby can outweigh that state.", "The rest of the states lies in shells that aren't named, such as most elements' outer s, or in no orbital, as between the atoms.", "The remaining notes are on the crystal's structure and ground state.", "In a crystal of molecules, the gap in r²SCAN+rVV10 was typically 35 to 45% narrower than by G₀W₀ in our tests."], "structure": {"cell": {"a": 6.695, "b": 6.772, "c": 7.283, "alpha": 88.75, "beta": 75.66, "gamma": 81.61}, "sites": [["C", "2i", 0.0271, 0.2259, 0.1779], ["C", "2i", 0.0271, 0.7358, 0.986], ["C", "2i", 0.1063, 0.7223, 0.6271], ["C", "2i", 0.2324, 0.6332, 0.9929], ["C", "2i", 0.2851, 0.8422, 0.5759], ["H", "2i", 0.0157, 0.7553, 0.5212], ["H", "2i", 0.0809, 0.2165, 0.8805], ["H", "2i", 0.1702, 0.5642, 0.6148], ["H", "2i", 0.3977, 0.5304, 0.1612], ["H", "2i", 0.4445, 0.1508, 0.5818], ["O", "2i", 0.2517, 0.5987, 0.1669], ["O", "2i", 0.2702, 0.0116, 0.6413], ["O", "2i", 0.3736, 0.5837, 0.8501], ["O", "2i", 0.4477, 0.7552, 0.4524], ["Cl", "2i", 0.2738, 0.1013, 0.1671]], "relaxed_in": "r²SCAN+rVV10", "starting_structure": "a measured one from the Crystallography Open Database"}, "values": {"filled_shells": {"C 2p": {"electrons_per_atom": 2.4, "centre_eV": -4.98, "lower_mark_eV": -8.5, "upper_mark_eV": -1.1}, "H 1s": {"electrons_per_atom": 0.5, "centre_eV": -5.76, "lower_mark_eV": -9.8, "upper_mark_eV": -2.9}, "O 2p": {"electrons_per_atom": 4.7, "centre_eV": -3.66, "lower_mark_eV": -8.2, "upper_mark_eV": -0.8}, "Cl 3p": {"electrons_per_atom": 5.0, "centre_eV": -2.62, "lower_mark_eV": -6.2, "upper_mark_eV": -0.7}}, "shares_within_0.3_eV_of_the_valence_band_top_percent": {"C 2p": 58, "Cl 3p": 29, "O 2p": 10, "H 1s": 1, "the rest": 1}, "shares_within_0.3_eV_of_the_conduction_band_bottom_percent": {"C 2p": 70, "O 2p": 17, "Cl 3p": 6, "H 1s": 2, "the rest": 6}, "shares_of_the_highest_filled_state_percent": {"C 2p": 60, "Cl 3p": 22, "O 2p": 14, "H 1s": 1, "the rest": 1}, "shares_of_the_lowest_empty_state_percent": {"C 2p": 70, "O 2p": 17, "Cl 3p": 5, "H 1s": 2, "the rest": 5}}, "ground_state": {"method": "r²SCAN+rVV10", "program": "our DFT code", "energy_above_hull_meV_per_atom": 188, "magnetic_order": "none"}, "notes_on_the_results": {"notes": ["The remaining notes are on the crystal's structure and ground state.", "Its volume ends 7% smaller than in the measured structure from which it began. The calculation leaves out thermal and zero-point expansion."]}, "run_times": {"this_property": ["Our DFT code, r²SCAN+rVV10 single point with density of states (30 atoms, 4×4×4 k-mesh, 648-point k-mesh for the density of states): 61 s on 16 vCPUs (AMD EPYC)."]}}